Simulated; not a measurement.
{"formula": "SrBi2Ta2O9", "space_group": "Cmc2_1", "property": "a dopant's or impurity's charge states, levels and formation energy", "of": {"defect": "Cr on Ta's site"}, "series": ["Guests on Ta's site in SrBi2Ta2O9 (Cmc2_1)", "Cr on Ta's site in different crystals"], "results": {"r²SCAN": {"method": {"name": "r²SCAN supercell at one k-point, searched from several starting structures in PBEsol, corrected for its size, and set against HSE06's band edges, with the energies of the states that are stable or nearly so from a larger supercell of 252 atoms", "program": "VASP 6.6.1 for the supercells and the alignment of the band edges, and our DFT code for the host's permittivities, gap in HSE06 and competing phases, with our own scripts for the search, the relaxations and the size correction", "known_error": "As it's run here, against 45 measured levels of 3d metals on a site (19 in Si or Ge), this method was 0.21 eV off on average, or 17% of the gap (101% at worst), and mostly too high, where guessing mid-gap is 24% off. Any that it didn't find in the gap (8) count as at its edge. That missed our pass mark, since it often mistook the change from one guest to another. As it's run here, 30 levels of 3d metals were 0.19 eV from measured ones on average, or 22% of their mean depth, and mostly too high. Any that it didn't find in the gap (1) count as at its edge. The tests of the method as it's run here weren't blind: the calculation, and our rules for which values count, were refined after results on those cases had been seen, though nothing was fitted to them. With earlier builds and no larger supercell, a blind test passed our mark on 28 levels of Ti to Cu, nearly all in tetrahedral semiconductors, whose depths were 0.18 eV from measured ones on average (21% of the mean depth), though both in gaps of over 3.5 eV were 0.8 eV too high. Formation energies were checked only for 8 interstitial 3d metals in Si, and were 0.43 eV (16%) from measured ones on average, and mostly too low.", "formation_energies": "They are VASP's, all raised by 0.10 eV, which is our DFT code's difference from it on single points at a charge of −1, each with its own elements. That is because VASP's PAW files here are lighter."}, "values": {"host_band_gap_in_HSE06_eV": 3.77, "stable_charges": [1, 0, -1, -2], "further_charges_may_be_stable": true, "transition_levels": [{"charges": "+1/0", "above_valence_band_eV": 1.21, "below_conduction_band_eV": 2.55}, {"charges": "0/-1", "above_valence_band_eV": 1.79, "below_conduction_band_eV": 1.98}, {"charges": "-1/-2", "above_valence_band_eV": 1.99, "below_conduction_band_eV": 1.78}], "formation_energy_with_fermi_level_at_valence_band_top_eV": {"+1": -0.02, "0": 1.2, "-1": 2.98, "-2": 4.97}, "formation_energy_with_fermi_level_in_mid_gap_eV": null, "growth_for_these_energies": {"favours_the_defect": "most", "chemical_potentials_from_elements_at_0_K_eV": {"Cr": -4.07, "Ta": -7.97}, "in_equilibrium_with": ["solid Bi₈CrO₁₅", "solid Bi₆Cr₂O₁₅ from the Materials Project", "solid Cr₂O₃ from the Materials Project", "solid SrCrO₄ from the Materials Project"]}, "unpaired_electrons": {"+1": 0, "0": 1, "-1": 2, "-2": 3}, "capture_of_a_carrier": {"charge_before": 0, "captures": "electron", "zero_phonon_line_eV": 1.98, "relaxation_energy_eV": 0.94, "mean_phonon_energy_meV": 74, "huang_rhys_factor": null, "classical_barrier_to_nonradiative_capture_eV": 0.28, "emission_peak_if_radiative_eV": 1.03, "emission_width_at_300_K_eV": 0.66}}, "bader_charges": {"method": "Bader's partition of r²SCAN's density in our DFT code, on VASP's structures and spins, in units of e. They are usually much smaller than formal charges.", "by_the_cell's_charge": {"+1": {"guest": 2.27, "atom_that_it_replaces": 3.02, "nearest_neighbours": [{"element": "O", "count": 4, "mean_charge": -1.03, "in_the_perfect_crystal": -1.32}]}, "0": {"guest": 2.21, "atom_that_it_replaces": 3.02, "nearest_neighbours": [{"element": "O", "count": 5, "mean_charge": -1.16, "in_the_perfect_crystal": -1.32}]}, "−1": {"guest": 2.09, "atom_that_it_replaces": 3.02, "nearest_neighbours": [{"element": "O", "count": 6, "mean_charge": -1.24, "in_the_perfect_crystal": -1.32}]}, "−2": {"guest": 1.91, "atom_that_it_replaces": 3.02, "nearest_neighbours": [{"element": "O", "count": 6, "mean_charge": -1.29, "in_the_perfect_crystal": -1.32}]}}}, "second_code": {"method": "Our DFT code repeated the stable states in r²SCAN as single points on VASP's structures and spins, with its own PAW files and its own energies of the elements. It then searched each for a lower electronic state, with the spin free and the atoms held. The structures, the band edges, any change in a larger supercell and any hydrogen-like estimate are taken from the first calculation, so those aren't checked.", "levels_above_valence_band": {"(+1/0)": {"VASP_eV": 1.21, "dft_eV": 1.23, "difference_as_percent_of_the_gap": 0.4}, "(0/−1)": {"VASP_eV": 1.79, "dft_eV": 1.79, "difference_as_percent_of_the_gap": 0.2}, "(−1/−2)": {"VASP_eV": 1.99, "dft_eV": 1.95, "difference_as_percent_of_the_gap": -1.1}}, "search_by_charge": {"+1": "It found no state more than 0.05 eV lower.", "0": "It found no state more than 0.05 eV lower.", "−1": "It found no state more than 0.05 eV lower.", "−2": "It found no state more than 0.05 eV lower."}}, "g0w0": {"method": "Our DFT code ran G₀W₀ from r²SCAN, without spin–orbit coupling, on the host's own cell, with a k-mesh of 5×5×2, and on the defect's closed shells, with the supercell's 112 sites and one k-point. A closed shell's quasiparticle gives the level with the atoms held, and our own code corrects that for the cell's size, taking its charge as a point. VASP's energy of the relaxation that follows is added where an electron leaves, and subtracted where one arrives. A level that takes several electrons at once is the mean of its steps. These levels weren't converged in the cell's size or checked against measurements, and a d or f level can depend strongly on the functional from which G₀W₀ starts.", "host's_gap_eV": 4.11, "levels": {"(+1/0)": {"r²SCAN's_level_as_percent_of_HSE06's_gap": 32, "G₀W₀'s_level_above_its_valence_band_eV": 1.23, "as_percent_of_its_gap": 30, "steps": [{"from_charge": 1, "to_charge": 0, "G₀W₀'s_level_with_the_atoms_held_eV": 2.22, "r²SCAN's_relaxation_energy_eV": 0.96, "change_in_a_larger_supercell_eV": -0.03}]}}}}, "HSE06": {"method": {"name": "HSE06 supercell at one k-point, with the atoms relaxed from where r²SCAN left them after a search in PBEsol, and corrected for its size, with r²SCAN's changes of energy in a larger supercell of 252 atoms", "program": "Our DFT code, after the semilocal runs in VASP 6.6.1, with our own scripts for the search, the relaxations and the size correction", "known_error": "As it's run here, against 45 measured levels of 3d metals on a site (19 in Si or Ge), this method was 0.18 eV off on average, or 16% of the gap (101% at worst), where guessing mid-gap is 24% off. Any that it didn't find in the gap (7) count as at its edge. That missed our pass mark, since it often mistook the change from one guest to another. As it's run here, 30 levels of 3d metals were 0.18 eV from measured ones on average, or 21% of their mean depth. Any that it didn't find in the gap (5) count as at its edge. The tests of the method as it's run here weren't blind: the calculation, and our rules for which values count, were refined after results on those cases had been seen, though nothing was fitted to them."}, "values": {"host_band_gap_eV": 3.76, "stable_charges": [1, 0, -1, -2], "further_charges_may_be_stable": true, "transition_levels": [{"charges": "+1/0", "above_valence_band_eV": 0.65, "below_conduction_band_eV": 3.11}, {"charges": "0/-1", "above_valence_band_eV": 1.34, "below_conduction_band_eV": 2.42}, {"charges": "-1/-2", "above_valence_band_eV": 1.53, "below_conduction_band_eV": 2.23}], "capture_of_a_carrier": {"charge_before": -1, "captures": "electron", "zero_phonon_line_eV": 2.23, "relaxation_energy_eV": 1.32, "mean_phonon_energy_meV": 78, "huang_rhys_factor": 17.0, "classical_barrier_to_nonradiative_capture_eV": 0.16, "emission_peak_if_radiative_eV": 0.91, "emission_width_at_300_K_eV": 0.79}}}, "DD-RSH-CAM": {"method": {"name": "DD-RSH-CAM supercell at one k-point, with the atoms relaxed from where r²SCAN left them after a search in PBEsol, and corrected for its size, with r²SCAN's changes of energy in a larger supercell of 252 atoms", "program": "Our DFT code, after the semilocal runs in VASP 6.6.1, with our own scripts for the search, the relaxations and the size correction", "known_error": "As it's run here, against 42 measured levels of 3d metals on a site (19 in Si or Ge), this method was 0.23 eV off on average, or 19% of the gap (89% at worst), where guessing mid-gap is 24% off. Any that it didn't find in the gap (7) count as at its edge. That missed our pass mark, since it often mistook the change from one guest to another. It gave no value for 3 more. As it's run here, 27 levels of 3d metals were 0.44 eV from measured ones on average, or 51% of their mean depth. We count that as a miss. Any that it didn't find in the gap (7) count as at its edge. It gave no value for 3 more, which may be the harder ones. The tests of the method as it's run here weren't blind: the calculation, and our rules for which values count, were refined after results on those cases had been seen, though nothing was fitted to them."}, "values": {"stable_charges": null, "transition_levels": null}}}, "explaining_quantities": {"about": "These are for the first supercell, and the charges that came out stable, except those whose energy is only an estimate. Each functional relaxes from the last one's structure, and stops once it's predicted to gain under 8 meV more (16 in r²SCAN, after its first step), so distances may be a few hundredths of an Å off its own minimum, or still the last one's. One k-point can split bonds that should be equal, by as much as 6% for a soft centre in a narrow gap, and so a splitting of that size doesn't show a real distortion. A guest's move off its site may be false too. Orbitals are Kohn–Sham ones at the supercell's one k-point, which misses the band edges, and count from that functional's own valence-band top with no correction for the cell's charge, so they aren't transition levels. The nearest atoms needn't all be bonded.", "host_band_edges_on_r²SCAN's_structure_with_the_mean_potentials_aligned": {"r²SCAN": {"valence_band_top_eV": 0.0, "conduction_band_bottom_eV": 2.92}, "HSE06": {"valence_band_top_eV": -0.57, "conduction_band_bottom_eV": 3.2}}, "host_static_permittivity_in_r²SCAN_principal_values": [65.8, 75.7, 85.4], "r²SCAN": {"moments_and_shares": "within VASP's atomic spheres", "nearest_atoms_of_the_replaced_atom_Å": {"O": [1.89, 1.95, 1.96, 2.01, 2.03, 2.12]}, "by_charge": {"+1": {"nearest_atoms_Å": {"O": [1.66, 1.71, 1.72, 1.91, 2.09, 2.12]}, "guest_off_its_site_Å": 0.19, "largest_move_of_a_host_atom_Å": 0.37, "the_cell's_moment_μB": 0, "highest_filled_orbital": {"eV": 0.01, "percent_on_the_guest": 0}, "lowest_empty_orbital": {"eV": 1.16, "percent_on_the_guest": 70}}, "0": {"no_atom_moved_in_this_functional": true, "nearest_atoms_Å": {"O": [1.66, 1.87, 1.87, 1.94, 2.0, 2.03]}, "guest_off_its_site_Å": 0.12, "largest_move_of_a_host_atom_Å": 0.35, "the_cell's_moment_μB": 1, "moment_on_the_guest_μB": 1.1, "highest_filled_orbital": {"eV": 0.21, "percent_on_the_guest": 57}, "lowest_empty_orbital": {"eV": 1.46, "percent_on_the_guest": 67}}, "-1": {"no_atom_moved_in_this_functional": true, "nearest_atoms_Å": {"O": [1.75, 1.89, 1.95, 1.97, 1.99, 2.1]}, "guest_off_its_site_Å": 0.03, "largest_move_of_a_host_atom_Å": 0.17, "the_cell's_moment_μB": 2, "moment_on_the_guest_μB": 1.84, "highest_filled_orbital": {"eV": 1.0, "percent_on_the_guest": 61}, "lowest_empty_orbital": {"eV": 1.83, "percent_on_the_guest": 71}}, "-2": {"nearest_atoms_Å": {"O": [1.96, 1.97, 1.98, 1.98, 1.99, 2.08]}, "guest_off_its_site_Å": 0.08, "largest_move_of_a_host_atom_Å": 0.25, "the_cell's_moment_μB": 3, "moment_on_the_guest_μB": 2.58, "highest_filled_orbital": {"eV": 1.21, "percent_on_the_guest": 72}, "lowest_empty_orbital": {"eV": 3.25, "percent_on_the_guest": 0}}}}, "HSE06": {"moments_and_shares": "Hirshfeld's and Voronoi's, in our DFT code", "nearest_atoms_of_the_replaced_atom_Å": {"O": [1.88, 1.94, 1.95, 2.01, 2.04, 2.09]}, "by_charge": {"+1": {"nearest_atoms_Å": {"O": [1.66, 1.67, 1.88, 2.15, 2.19]}, "guest_off_its_site_Å": 0.23, "largest_move_of_a_host_atom_Å": 0.42, "the_cell's_moment_μB": 0, "highest_filled_orbital": {"eV": 0.0, "percent_on_the_guest": 0}, "lowest_empty_orbital": {"eV": 2.3, "percent_on_the_guest": 62}}, "0": {"nearest_atoms_Å": {"O": [1.59, 1.85, 1.86, 1.92, 2.03, 2.06]}, "guest_off_its_site_Å": 0.13, "largest_move_of_a_host_atom_Å": 0.4, "the_cell's_moment_μB": 1, "moment_on_the_guest_μB": 1.12, "highest_filled_orbital": {"eV": -0.04, "percent_on_the_guest": 0}, "lowest_empty_orbital": {"eV": 2.63, "percent_on_the_guest": 58}}, "-1": {"nearest_atoms_Å": {"O": [1.73, 1.89, 1.97, 1.99, 2.01, 2.08]}, "guest_off_its_site_Å": 0.02, "largest_move_of_a_host_atom_Å": 0.16, "the_cell's_moment_μB": 2, "moment_on_the_guest_μB": 1.94, "highest_filled_orbital": {"eV": 0.3, "percent_on_the_guest": 27}, "lowest_empty_orbital": {"eV": 2.85, "percent_on_the_guest": 62}}, "-2": {"nearest_atoms_Å": {"O": [1.97, 1.98, 2.0, 2.0, 2.0, 2.06]}, "guest_off_its_site_Å": 0.08, "largest_move_of_a_host_atom_Å": 0.25, "the_cell's_moment_μB": 3, "moment_on_the_guest_μB": 2.73, "highest_filled_orbital": {"eV": 0.43, "percent_on_the_guest": 41}, "lowest_empty_orbital": {"eV": 4.13, "percent_on_the_guest": 0}}}}}, "structure": {"host": {"relaxed_in": "r²SCAN", "relaxed_by": "our DFT code", "cell": {"a": 25.143, "b": 5.553, "c": 5.558}, "sites": [["Sr", "4a", 0, 0.2478, 0], ["Bi", "8b", 0.1999, 0.2819, 0.0875], ["Ta", "8b", 0.0833, 0.2521, 0.4973], ["O", "4a", 0, 0.2068, 0.4833], ["O", "8b", 0.0675, 0.4914, 0.7453], ["O", "8b", 0.0836, 0.0127, 0.2263], ["O", "8b", 0.1567, 0.317, 0.4776], ["O", "8b", 0.2503, 0.0204, 0.2961]], "starting_structure": "a measured one from the Crystallography Open Database"}, "defect_in_r²SCAN": {"supercell_vectors_Å": [[0.0, 0.0, -11.117], [0.0, 11.105, -5.558], [12.571, -2.776, 0.0]], "the_16_nearest_atoms_from_the_guest_by_charge_Å": {"+1": [["O", 1.6, 0.27, -0.3], ["O", 0.09, -1.36, 1.03], ["O", -0.27, 1.23, 1.17], ["O", -1.89, -0.19, -0.23], ["O", 0.03, -1.32, -1.62], ["O", -0.28, 1.44, -1.53], ["Sr", -2.03, 0.0, 2.66], ["Sr", -1.99, -2.72, -0.17], ["Sr", -1.99, 2.78, -0.16], ["Sr", -1.96, 0.01, -2.87], ["Ta", 0.07, -2.8, 2.67], ["Ta", 0.09, 2.81, 2.66], ["O", 1.93, 2.37, 2.48], ["Bi", 3.02, 0.18, -2.56], ["Ta", 0.09, -2.73, -2.88], ["Ta", 0.09, 2.74, -2.88]], "0": [["O", 1.63, 0.24, -0.17], ["O", 0.03, -1.39, 1.25], ["O", -0.29, 1.3, 1.31], ["O", -1.92, -0.19, -0.13], ["O", 0.02, -1.37, -1.46], ["O", -0.28, 1.42, -1.42], ["Sr", -1.97, -0.02, 2.72], ["Sr", -1.96, -2.73, -0.05], ["Sr", -1.97, 2.76, -0.04], ["Sr", -1.96, -0.01, -2.78], ["Ta", 0.09, 2.73, 2.68], ["Ta", 0.09, -2.76, 2.69], ["Ta", 0.1, 2.72, -2.78], ["Ta", 0.1, -2.75, -2.77], ["Bi", 3.04, 0.17, -2.45], ["O", 1.96, 2.39, 2.61]], "-1": [["O", 1.71, 0.36, -0.11], ["O", -0.02, -1.38, 1.28], ["O", -0.32, 1.36, 1.37], ["O", 0.03, -1.36, -1.43], ["O", -0.37, 1.39, -1.37], ["O", -2.09, -0.2, -0.04], ["Sr", -2.03, -0.02, -2.72], ["Sr", -2.02, 0.0, 2.74], ["Sr", -2.03, -2.74, 0.0], ["Sr", -2.03, 2.74, 0.03], ["Bi", 2.89, 0.15, -2.26], ["Ta", 0.04, 2.71, 2.72], ["Ta", 0.01, 2.72, -2.73], ["Ta", 0.02, -2.75, 2.71], ["Ta", 0.04, -2.75, -2.72], ["Bi", 2.91, 2.58, 0.51]], "-2": [["O", 1.92, 0.38, -0.07], ["O", -0.3, 1.35, 1.4], ["O", 0.09, -1.45, 1.35], ["O", -0.3, 1.4, -1.38], ["O", 0.1, -1.38, -1.43], ["O", -2.06, -0.27, -0.03], ["Sr", -1.97, -0.04, -2.69], ["Sr", -1.98, 2.72, 0.04], ["Sr", -1.96, -0.04, 2.75], ["Sr", -1.97, -2.76, 0.04], ["Bi", 2.83, 0.14, -2.08], ["Bi", 2.89, 2.45, 0.52], ["Ta", 0.07, 2.7, -2.71], ["Ta", 0.07, 2.68, 2.74], ["Ta", 0.09, -2.77, -2.7], ["Ta", 0.09, -2.76, 2.72]]}}}, "notes": {"on all the methods": ["Charges from +1 to −2 were calculated, in a supercell of 112 atoms whose images lie 11.1 Å apart. There, at one mean-value k-point, away from Γ, VASP relaxed 110 defect structures with PBEsol, and then, with r²SCAN, the best at each charge that the defect held. A relaxation stops, often at its first step in the second functional, once it is predicted to gain under 4 meV more in the first or 8 meV in the second (16 after its first step), and that gain is counted. One that runs out of steps may have up to 50 meV left. The size correction (after Kumagai and Oba) uses a static permittivity of 66 to 85 by axis. Of the structures in PBEsol, 32 began from random distortions, at charges of +1, 0, −1 and −2. Where PBEsol left other forms near the best there, the lowest few were relaxed in r²SCAN too. Next, two in PBEsol began from the best structure of a nearby charge. Last, at +1, 16 in PBEsol began with two of the host's O atoms joined. That stage found no clearly lower state that is counted.", "Every value leaves out spin–orbit coupling, which in r²SCAN narrows the host's gap by 0.02 eV (1%).", "The host was relaxed with its symmetry kept. On a coarser k-mesh that both codes took, VASP's gap with the supercell's PAW files differs from our DFT code's in HSE06 by −0.061 eV (−1.6%), and in DD-RSH-CAM by −0.062 eV (−1.4%). The conduction-band bottom is set by our DFT code's gap, so depths below it from VASP's cells would change by as much against VASP's own.", "DD-RSH-CAM's share of exact exchange comes from the electronic permittivity in r²SCAN, and wasn't made self-consistent. Fitted to the screening in the random-phase approximation on r²SCAN's bands, its inverse range is 1.40 Å⁻¹.", "The search can still miss a lower structure. In 91 settled defects of a random sample, twelve further random starting structures at each charge that they held lowered the least energy at some Fermi level by over 0.1 eV in 11, in r²SCAN's first supercell. The median of those falls was 0.4 eV (17% of the gap), and the largest 1.9 eV. Counting unstable charges too, 27 of 424 states fell by over 0.1 eV. This record's values include no such further random structures.", "To scale any error here, 0.1 eV is 2.7% of this crystal's gap in HSE06. The tests and other runs of ours that the methods' notes cite mostly used earlier builds of the programs."], "on r²SCAN": ["Aligned by the mean electrostatic potential, HSE06's valence-band top lies 0.57 eV below r²SCAN's, and its conduction-band bottom 0.28 eV above r²SCAN's, whose gap is 2.92 eV with the supercell's settings. Unless it is said below, a deep level stays put while those edges move, so its depth changes by that edge's shift.", "With r²SCAN, VASP also relaxed the states that are stable or nearly so in a larger supercell, of 252 atoms whose images lie 15.1 Å apart, and corrected them likewise. That changed their energies by +0.02 eV at +1, −0.01 eV at 0, 0.00 eV at −1 and +0.02 eV at −2. The results include those changes, while the structures and the relaxation that follows a capture are the first cell's. Any other charge takes the change of the nearest one that was repeated. Counting from the valence-band top, the first cell alone gave (+1/0) at 1.24 eV; (0/−1) at 1.78 eV; (−1/−2) at 1.96 eV.", "At a charge of +1, it has 6 O at 1.66 to 2.12 Å, where Ta had 6 O at 1.88 to 2.11 Å. At a charge of 0, with one unpaired electron and 75% of the atoms' spin on one Cr, it has 6 O at 1.66 to 2.03 Å, where Ta had 6 O at 1.88 to 2.11 Å. At a charge of −1, with two unpaired electrons and 88% of the atoms' spin on one Cr, it has 6 O at 1.75 to 2.10 Å, where Ta had 6 O at 1.88 to 2.11 Å. At a charge of −2, with three unpaired electrons and 95% of the atoms' spin on one Cr, it has 6 O at 1.96 to 2.08 Å, where Ta had 6 O at 1.88 to 2.11 Å.", "At a charge of 0 the defect can capture an electron from the conduction-band bottom, which frees 1.98 eV. The atoms then move, by 3.7 amu^½ Å in mass-weighted distance, and give 0.94 eV to phonons, so the emission peaks at 1.03 eV. Of that relaxation, 0.30 eV is the correction for the cell's size, mostly for the ions' polarisation beyond it. The motion and its forces are only those within the cell. By the forces that set off that motion, the phonons' mean energy is 74 meV. That makes the band 0.62 eV wide at half its height in the cold, and 0.66 eV at 300 K. The two states' parabolas cross 0.28 eV up, which is the classical barrier to capture without light. Any error in HSE06's gap passes into these energies. Stiff modes rule the phonons' mean energy, and far softer ones the atoms' motion, so that Huang–Rhys factor can't be trusted. This isn't the light of a transition within Cr's own d or f shells, which wasn't calculated. In our tests of an earlier version of this method in GaN, emission peaks were 0.15 to 0.9 eV too low, or 4 to 26% of its gap.", "At a charge of −1 at least one starting structure didn't settle, or moved atoms too far out for this cell, and is left out. Where Cr has a partly filled d or f shell, its levels are less sure, since r²SCAN misplaces such a shell. The search stops at a charge of −2, though the defect may have room for more electrons. So a level may be missing, and the formation energy too high where the Fermi level is high. Runs beyond it were made, but some didn't settle or moved atoms too far out for this cell.", "These numbers aren't settled, and are only for information. In mid-gap the formation energy came out at 1.10 eV.", "O₂ is taken as no richer than at 1000 K and 1 bar, and all else is at 0 K. With the Fermi level less than 0.02 eV above the valence-band top, or less than 1.28 eV below the conduction-band bottom, its energy is below zero, so it would form until it had pushed the Fermi level back.", "The charge −1 is stable by only 0.10 eV, which is within this method's error, so it may not be stable at all. In such a compound of Bi and Ta, HSE06's gap may be too wide as well as too narrow, and the levels' depths err with it. The edges' error also passes into the formation energies of charged states, and of those with a shallow or localised carrier.", "The chemical potentials rest on energies at 0 K in r²SCAN, by our DFT code, of the elements, the host and any competing phases, each relaxed within its symmetry and searched for lower magnetic states in small cells. Those phases were picked from lists of known and predicted crystals by earlier calculations and learned potentials' estimates, so one may have been missed. Unmeasured cells that seem to be only the host with a little of the guest weren't counted.", "Only the nearest neighbours are listed, so longer bonds may be left out."], "on HSE06": ["Our DFT code then relaxed the perfect cell and four of the defect's structures in HSE06, on the same lattice. The perfect cell's atoms moved by up to 0.07 Å, which gained 0.29 eV, and the defect's structures were given the same moves beforehand. The valence-band top and the gap of 3.76 eV are HSE06's by our DFT code for the crystal's own cell, whose atoms were relaxed likewise, but on a k-mesh and with its symmetry kept. That narrowed the gap by 0.01 eV.", "At each structure's end our DFT code searched for a lower electronic state, with the net spin free. The atoms were held in that search, so it can miss a state that is lower only once they have moved. For the states that count it found none more than 0.03 eV lower.", "With r²SCAN, VASP also relaxed the states that are stable or nearly so in a larger supercell, of 252 atoms whose images lie 15.1 Å apart, and corrected them likewise. That changed their energies by +0.02 eV at +1, −0.01 eV at 0, 0.00 eV at −1 and +0.02 eV at −2. HSE06 wasn't run in that cell, and its energies at those charges are given the same changes. Any other charge takes the change of the nearest one that was repeated.", "As the Fermi level rises through the gap, the defect's charge goes from +1 to 0, then −1, then −2. (+1/0) lies 0.65 eV above the valence-band top and 3.11 eV below the conduction-band bottom. (0/−1) lies 1.34 eV above the valence-band top and 2.42 eV below the conduction-band bottom. (−1/−2) lies 1.53 eV above the valence-band top and 2.23 eV below the conduction-band bottom.", "Counting from the valence-band top, the study from r²SCAN's energies, in HSE06's gap of 3.77 eV on r²SCAN's structure, has (+1/0) at 1.21 eV; (0/−1) at 1.79 eV; (−1/−2) at 1.99 eV.", "At a charge of 0, with one unpaired electron and 73% of the atoms' spin on one Cr, it has 6 O at 1.59 to 2.06 Å, where Ta had 6 O at 1.87 to 2.09 Å. At a charge of −1, with two unpaired electrons and 89% of the atoms' spin on one Cr, it has 6 O at 1.73 to 2.08 Å, where Ta had 6 O at 1.87 to 2.09 Å. At a charge of −2, with three unpaired electrons and 91% of the atoms' spin on one Cr, it has 6 O at 1.97 to 2.06 Å, where Ta had 6 O at 1.87 to 2.09 Å.", "The defect's own relaxation in HSE06 gained 0.10 eV at +1, 0.07 eV at 0, 0.03 eV at −1 and 0.04 eV at −2.", "At a charge of −1 the defect can capture an electron from the conduction-band bottom, which frees 2.23 eV. The atoms then move, by 3.8 amu^½ Å in mass-weighted distance, and give 1.32 eV to phonons, so the emission peaks at 0.91 eV. Of that relaxation, 0.33 eV is the correction for the cell's size, mostly for the ions' polarisation beyond it. The motion and its forces are only those within the cell. By the forces that set off that motion, the phonons' mean energy is 78 meV, and so the Huang–Rhys factor is 17. That makes the band 0.75 eV wide at half its height in the cold, and 0.79 eV at 300 K. The two states' parabolas cross 0.16 eV up, which is the classical barrier to capture without light. Any error in HSE06's gap passes into these energies. Stiff modes rule the phonons' mean energy, so the Huang–Rhys factor is a lower bound. This isn't the light of a transition within Cr's own d or f shells, which wasn't calculated. This hybrid's light, as it's calculated here, wasn't checked against measurement.", "At a charge of −1 at least one starting structure didn't settle, or moved atoms too far out for this cell, and is left out. Where Cr has a partly filled d or f shell, its levels are less sure, since its starting structures and spins come from semilocal functionals, and a hybrid too can misplace such a shell. The search stops at a charge of −2, though the defect may have room for more electrons. So a level may be missing where the Fermi level is high. Runs beyond it were made, but some didn't settle or moved atoms too far out for this cell.", "The charge −1 is stable by only 0.09 eV, which is within this method's error, so it may not be stable at all. In such a compound of Bi and Ta, HSE06's gap may be too wide as well as too narrow, and the levels' depths err with it.", "Only the nearest neighbours are listed, so longer bonds may be left out."], "on DD-RSH-CAM": ["Our DFT code then relaxed the perfect cell and four of the defect's structures in DD-RSH-CAM, on the same lattice. The perfect cell's atoms moved by up to 0.13 Å, which gained 1.06 eV, and the defect's structures were given the same moves beforehand. The valence-band top and the gap of 4.43 eV are DD-RSH-CAM's by our DFT code for the crystal's own cell, whose atoms were relaxed likewise, but on a k-mesh and with its symmetry kept. That narrowed the gap by 0.03 eV. DD-RSH-CAM's share of exact exchange falls from 100% at short range to 19% at long range, which is the inverse of the crystal's electronic permittivity, and is half way between at 0.3 Å. Where a band edge is made of d levels whose shell isn't full, DD-RSH-CAM's gap can be far too wide: by 1 to 3 eV in the monoxides from MnO to NiO (Liu et al., 2020, J. Phys.: Condens. Matter 32, 015502). In our tests it is 0.7 eV too wide in TiO₂, whose shell is empty, and in LiCoO₂, whose cobalt has no moment, it is 6.5 eV where HSE06 gives 4.2.", "At each structure's end our DFT code searched for a lower electronic state, with the net spin free. The atoms were held in that search, so it can miss a state that is lower only once they have moved. At a charge of +1 that search didn't finish.", "With r²SCAN, VASP also relaxed the states that are stable or nearly so in a larger supercell, of 252 atoms whose images lie 15.1 Å apart, and corrected them likewise. That changed their energies by +0.02 eV at +1, −0.01 eV at 0, 0.00 eV at −1 and +0.02 eV at −2. DD-RSH-CAM wasn't run in that cell, and its energies at those charges are given the same changes. Any other charge takes the change of the nearest one that was repeated.", "Its levels in DD-RSH-CAM aren't settled, since not every run finished soundly.", "Counting from the valence-band top, the study from r²SCAN's energies, in HSE06's gap of 3.8 eV, has (+1/0) at 1.21 eV; (0/−1) at 1.79 eV; (−1/−2) at 1.99 eV. That puts (+1/0) 2.55 eV, (0/−1) 1.98 eV and (−1/−2) 1.78 eV below HSE06's conduction-band bottom.", "These further numbers aren't settled. By DD-RSH-CAM's own states, at +1 and −2, (+1/−2) lies 0.76 eV above the valence-band top."]}, "run_times": ["HSE06 single point, with a search for lower states, in our DFT code, 2 runs (112 atoms): 852 to 3,174 s each on 8 vCPUs (AMD EPYC, Intel Xeon).", "HSE06 relaxation, with a search for lower states, in our DFT code, 5 runs (112 atoms): 1,200 to 4,188 s each on 8 vCPUs (AMD EPYC).", "HSE06 band edges of the host in our DFT code (28 atoms): 61 s on 16 vCPUs (AMD EPYC).", "HSE06 relaxation of the host's own cell in our DFT code (28 atoms): 318 s on 8 vCPUs (AMD EPYC).", "HSE06 band edges of the host in our DFT code (28 atoms): 111 s on 8 vCPUs (AMD EPYC).", "DD-RSH-CAM single point, with a search for lower states, in our DFT code (112 atoms): 1,713 s on 8 vCPUs (AMD EPYC).", "DD-RSH-CAM relaxation, with a search for lower states, in our DFT code, 2 runs (112 atoms): 2,359 to 6,451 s each on 8 vCPUs (AMD EPYC).", "DD-RSH-CAM band edges of the host in our DFT code (28 atoms): 129 s on 16 vCPUs (AMD EPYC).", "DD-RSH-CAM relaxation of the host's own cell in our DFT code (28 atoms): 524 s on 8 vCPUs (AMD EPYC).", "DD-RSH-CAM band edges of the host in our DFT code (28 atoms): 783 s on 8 vCPUs (Intel Xeon).", "DD-RSH-CAM relaxation, with a search for lower states, in our DFT code, in which at least one calculation stopped for want of memory (112 atoms): 4,771 s on 8 vCPUs (AMD EPYC).", "DD-RSH-CAM relaxation, with a search for lower states, in our DFT code, which ended unfinished, 2 runs: 21,603 to 21,605 s each on 8 vCPUs (Intel Xeon).", "HSE06 single point of a reference in our DFT code, 2 runs (1 to 2 atoms): 27 to 29 s each on 8 vCPUs (AMD EPYC).", "r²SCAN single point, with a search for lower states, in our DFT code, 5 runs (112 atoms): 195 to 813 s each on 8 vCPUs (AMD EPYC, Intel Xeon).", "r²SCAN single point of a reference in our DFT code, 2 runs (1 to 2 atoms): 4 to 8 s each on 8 vCPUs (AMD EPYC).", "G₀W₀ of the host in our DFT code (28 atoms): 226 s on 16 vCPUs (AMD EPYC).", "G₀W₀ of a doped supercell in our DFT code (112 atoms): 171 s on 16 vCPUs (AMD EPYC)."]}